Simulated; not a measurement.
{"formula": "CdZn3Te4", "space_group": "P-43m", "property": "core-level binding energy in X-ray photoemission", "of": {"line": "Te 3d5/2"}, "method": {"name": "HSE06 without the valence electrons' spin–orbit coupling, with a core electron taken out of one atom in a supercell of 32 atoms, and the valence electrons relaxed (ΔSCF)", "program": "dft", "known_error": "In our tests without moments, this calculation in HSE06 put 15 measured lines of elements past Ti too low by 0.4 to 2.8 eV, so only differences between one element's crystals should be set against measurements."}, "notes": ["The hole leaves the supercell charged. The DFT code adds 0.27 eV for its periodic images, with the electrons' permittivity of 7.8 that it gives in r²SCAN.", "Counted from the valence band's top, an energy tells as much of that top as of the atom's charge, and a spectrum that is counted from the Fermi level would lie higher.", "If the valence band's top is mainly of the p states of Te, spin–orbit coupling would raise it, and the energy with it, by tenths of an eV.", "The energies are the calculation's own, with no measured line to set their scale. In the supercell, the DFT code's search for a lower state of the electrons was off. Satellites, vibrations and surfaces are left out.", "The remaining notes are on the crystal's structure and ground state.", "The gap in r²SCAN+rVV10 is typically 20 to 30% too narrow, by our tests.", "With spin–orbit coupling a gap in r²SCAN+rVV10 is usually too narrow, so it needn't be nearer the real one than the gap without."], "values": {"binding_energy_from_the_valence_band_top_eV": 569.05, "counted_from": "the valence band's top"}, "structure": {"cell": {"a": 6.192}, "sites": [["Cd", "1a", 0, 0, 0], ["Zn", "3c", 0, 0.5, 0.5], ["Te", "4e", 0.2598, 0.2598, 0.2598]], "relaxed_in": "r²SCAN+rVV10", "starting_structure": "an ordered model of a disordered alloy, made by putting other elements into a structure from the Materials Project or the Crystallography Open Database and relaxing it with the learned potential PET-OMat"}, "ground_state": {"method": "r²SCAN+rVV10", "program": "dft", "energy_above_hull_meV_per_atom": 11, "magnetic_order": "none"}, "notes_on_the_results": {"notes": ["The same calculation in plain r²SCAN gives 572.00 eV. Part of that difference is the core's own, and alike in all of the element's crystals."]}, "run_times": {"this_property": ["HSE06 single point (8 atoms, 32 k-points): 11 s on 16 vCPUs (AMD EPYC).", "r²SCAN DFPT permittivity and Born charges with their ground state (8 atoms, 5×5×5 k-mesh, 5×5×5 k-mesh for the density and further k-points of its own for the field's response): 21 s on 16 vCPUs (AMD EPYC).", "pydefect, image-charge correction: 2 s on 4 vCPUs (AMD EPYC).", "HSE06 ΔSCF core-level binding energy from a ground state and a spin-polarised core-hole run (32 atoms, 2×2×2 k-mesh): 7.3 min on 32 vCPUs (AMD EPYC).", "r²SCAN+rVV10 single point (8 atoms, 32 k-points): 6 s on 4 vCPUs (AMD EPYC).", "r²SCAN single point (8 atoms, 32 k-points): 6 s on 4 vCPUs (AMD EPYC).", "r²SCAN ΔSCF core-level binding energy from a ground state and a spin-polarised core-hole run (32 atoms, 2×2×2 k-mesh): 37 s on 16 vCPUs (AMD EPYC).", "Together these used 4.2 vCPU-hours."]}}